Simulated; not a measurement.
{"formula": "ScInF6", "space_group": "R-3", "property": "lattice thermal conductivity", "of": {"temperature_K": 600}, "method": {"name": "the phonons' Boltzmann equation with three-phonon, four-phonon and isotope scattering, and wave-like tunnelling between branches, on forces from r²SCAN", "program": "The DFT code, phono3py 4.13 and FourPhonon 1.3, with our own scripts for the force constants", "known_error": "In our tests near 300 K, some in PBEsol, crystals that were too anharmonic for this method or had imaginary modes came out at 0.3 to 4 times the measured value."}, "notes": ["The crystal is taken as perfectly ordered, and any mixing of its elements on one kind of site, as in a solid solution, would usually lower the conductivity, and greatly if their masses differ widely.", "Wavevectors q are in the reciprocal axes of the conventional cell.", "The remaining notes are on the crystal's structure and ground state.", "The gap of a halide in r²SCAN is typically 25 to 35% too narrow, by our tests."], "caution": "Some of these results are doubtful; see the notes after them.", "values": {"conductivity_W_per_m_K": null}, "structure": {"cell": {"a": 5.452, "c": 14.249}, "sites": [["Sc", "3a", 0, 0, 0], ["In", "3b", 0, 0, 0.5], ["F", "18f", 0.0052, 0.4027, 0.7487]], "relaxed_in": "r²SCAN", "starting_structure": "a calculated one, made by putting other elements into a structure from the Materials Project or the Crystallography Open Database and relaxing it with the learned potential PET-OMat"}, "ground_state": {"method": "r²SCAN", "program": "dft", "energy_above_hull_meV_per_atom": 1, "magnetic_order": "none"}, "notes_on_the_results": {"notes": ["The conductivity isn't settled, since in displacements as large as thermal motion's at 600 K the cubic forces are 30.3% of the harmonic ones, and we trust force constants of the lattice at rest only up to 30%. The fitted force constants give no imaginary phonon.", "Its phonons' widths are on average 9.7% of their frequencies, where we trust this perturbation theory only up to 8%. The solution itself came to 1.76 W/(m K), as a mean over directions. That and the figures below may be far off, and count as no values. In our tests, crystals that were too anharmonic mostly came out at 0.4 to 0.9 times their measured conductivities, but CuI at 4 times. The force constants were fitted to the forces in 170 randomly displaced supercells, with Born charges found by perturbation theory with r²SCAN.", "By direction, the solution came to 1.60 W/(m K) in the plane of a and b, and 2.08 along c.", "The heat capacity is 2.59 MJ/(m³ K). In displacements as large as classical thermal motion's, the cubic forces are 30% of the harmonic ones. The strongest bonds set that figure, which says little of a loosely held atom. Over all the modes, most of which carry little heat, the phonons' widths are on average 9.7% of their frequencies. Four-phonon collisions make 29% of the scattering of those that carry the heat.", "Half of the heat is carried by phonons below 61 cm⁻¹, and nine tenths below 312, in a spectrum that reaches 644 and whose widest gap runs from 397 to 440. Half is carried by free paths of over 3.6 nm, in modes that hold 3.0% of the heat capacity. Half is carried by phonons that are faster than 2.6 km/s, and half by those that live longer than 1.4 ps. These medians follow whichever modes still carry the heat, so more scattering can raise them.", "By frequency, in steps of 50 cm⁻¹ from zero, the shares of the heat are 36, 38, 6, 4, 4, 1, 5 and 3%, with 3% above 400. By branch, counted from the lowest at each wavevector, the first 6 carry 33, 27, 14, 2, 1 and 1%, and the other 18 together 21%.", "These are the 8 modes with the largest shares of the heat on this mesh of 1,089 wavevectors, each with its number of equivalent wavevectors, its frequency, speed and lifetime, and their joint share: branch 2 at q = (1/11, 0, 0), ×6, 18 cm⁻¹, 3.3 km/s, 12 ps, 3.3%; branch 1 at q = (1/11, 0, 0), ×6, 14 cm⁻¹, 3.0 km/s, 12 ps, 2.8%; branch 2 at q = (0, 1/11, 1/3), ×6, 24 cm⁻¹, 3.2 km/s, 9.7 ps, 2.6%; branch 3 at q = (1/11, 0, 0), ×6, 24 cm⁻¹, 4.3 km/s, 3.9 ps, 1.8%; branch 1 at q = (0, 1/11, 1/3), ×6, 20 cm⁻¹, 2.3 km/s, 9.5 ps, 1.4%; branch 3 at q = (0, 0, 1/3), ×2, 32 cm⁻¹, 4.0 km/s, 5.9 ps, 1.2%; branch 1 at q = (1/11, 0, 1/3), ×6, 17 cm⁻¹, 1.8 km/s, 12 ps, 1.0%; branch 2 at q = (2/11, −1/11, 1/3), ×6, 35 cm⁻¹, 3.7 km/s, 3.4 ps, 1.0%. The modes nearest Γ also stand for the longer waves that the mesh misses, so their shares, and those of the lowest frequencies, depend on the mesh. The four-phonon rates are sampled at random, so the lifetime and share of a mode that is scattered mostly that way can be far off.", "It would be 31% higher without four-phonon scattering, the same with one isotope of each element, and 1% lower by relaxation times, which treat every collision as resisting the flow. Tunnelling between modes gives 33% of it, or 0.57 W/(m K), which is left out of the shares of the heat above. Our own correction for the longest sound waves, which phono3py's mesh samples poorly, gives 5% of the conductivity. In grains of 100 nm, whose walls scatter every phonon, it is 1.67 W/(m K), or 95% as much. That includes 0.57 W/(m K) of tunnelling, which was calculated again with the walls' scattering added to the modes' widths. Of the heat in those grains, tunnelling aside, half is carried below 65 cm⁻¹ and nine tenths below 319, and the lowest three branches carry 72%. With tunnelling, the conductivity within such a grain is 1.54 W/(m K) along a, 1.54 along b and 1.94 along c. Tunnelling isn't calculated again for the mean values without four-phonon scattering and with one isotope of each element, but is held at 0.57 W/(m K).", "By the fitted force constants, the lowest optical mode at Γ is 92 cm⁻¹, with 100% of its kinetic energy on F; and the lowest mode of the waves that double the cell, at q = (0, 1/2, 1), is 49 cm⁻¹, with 49% of its kinetic energy on In, 33% on F and 17% on Sc. A mode can be low because its atoms are heavy, so these shares needn't show which atom is held most loosely.", "At 600 K its phonons are strongly damped. Heat then also shifts their frequencies, which is left out, and can change the value by a third or more.", "A separate calculation of its harmonic spectrum, by frozen waves, found no imaginary mode at its own wavevectors."]}, "run_times": {"this_property": ["Drawing of randomly displaced supercells: 1 s on 4 vCPUs (AMD EPYC).", "r²SCAN single point, 172 runs: from 7 s (24 atoms, 12 k-points) to 24 s (40 atoms, 9 k-points) on 4 vCPUs (AMD EPYC), summing to 39 min.", "r²SCAN single point, 2 runs (40 atoms, 12 k-points): 8 to 9 s each on 16 vCPUs (AMD EPYC).", "r²SCAN DFPT permittivity and Born charges with their ground state (8 atoms, 98 k-points, further k-points of its own for the field's response): 4 s on 16 vCPUs (AMD EPYC).", "phono3py and FourPhonon, phonon Boltzmann transport with three-phonon scattering and randomly sampled four-phonon processes, after a fit of force constants to given forces (8 atoms, 1,089 three-phonon q-points): 3.2 min on 16 vCPUs (AMD EPYC).", "Together these used 3.5 vCPU-hours."]}}